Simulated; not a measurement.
{"formula": "CaNi4As2", "space_group": "P4_2/mnm", "property": "plasma frequency and Fermi velocity", "method": {"name": "r²SCAN", "program": "The DFT code and BoltzTraP2 26.3.1", "known_error": "In our tests on 28 metals, its plasma frequencies missed the measured ones by 13% in the median and were mostly too high, most of all in the magnets Fe and FeSn, at 1.7 and 2.6 times the measured."}, "notes": ["BoltzTraP2 interpolated the bands from 270 irreducible k-points. The sums over the Fermi surface are at 300 K, without spin–orbit coupling. The plasma frequency is Drude's, unscreened. All electrons are taken to have one mean free path λ, which isn't calculated. Correlations that make electrons heavier are left out."], "structure": {"cell": {"a": 7.294, "c": 3.669}, "sites": [["Ca", "2a", 0, 0, 0], ["Ni", "8i", 0.1567, 0.5828, 0], ["As", "4f", 0.2783, 0.2783, 0]], "relaxed_in": "r²SCAN", "starting_structure": "a calculated one, made by putting other elements into a structure from the Materials Project or the Crystallography Open Database and relaxing it with the learned potential PET-OMat"}, "values": {"plasma_frequency_eV": 3.12, "rms_fermi_velocity_1e5_m_per_s": 2.66, "resistivity_times_mean_free_path_1e-16_ohm_m2": 15.4, "lowest_plasma_frequency_eV": 2.89, "highest_plasma_frequency_eV": 3.54, "resistivity_times_mean_free_path_along_best_axis_1e-16_ohm_m2": 13.3, "resistivity_times_mean_free_path_along_worst_axis_1e-16_ohm_m2": 16.7}, "ground_state": {"method": "r²SCAN", "program": "dft", "energy_above_hull_meV_per_atom": 16, "magnetic_order": "none"}, "notes_on_the_results": {"notes": ["The plasma frequency is 2.89 eV in the ab plane and 3.54 along c, with a root mean square of 3.12. On their own k-mesh, these sums have 0.73 states per eV and atom at the Fermi level.", "The resistivity times λ is 16.7 × 10⁻¹⁶ Ω m² in the ab plane and 13.3 along c, with a harmonic mean of 15.4."]}, "run_times": {"this_property": ["r²SCAN single point with band energies (14 atoms, 224 k-points, bands at 54 k-points): 27 s on 4 vCPUs (AMD EPYC).", "r²SCAN single point with band energies, 4 runs (14 atoms, 224 k-points): from 15 s (bands at 120 k-points) to 37 s (bands at 320 k-points) on 16 vCPUs (AMD EPYC), summing to 94 s.", "BoltzTraP2, band interpolation and Boltzmann transport, 3 runs (14 atoms, 9 bands): from 3 s (54 irreducible k-points) to 4 s (270 irreducible k-points) on 4 vCPUs (Intel Xeon), summing to 10 s.", "Together these used 28 vCPU-minutes."]}}